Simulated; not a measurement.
{"formula": "Pb2CdPtO6", "space_group": "Cmmm", "property": "plasma frequency and Fermi velocity", "method": {"name": "r²SCAN", "program": "The DFT code and BoltzTraP2 26.3.1", "known_error": "In our tests on 28 metals, its plasma frequencies missed the measured ones by 13% in the median and were mostly too high, most of all in the magnets Fe and FeSn, at 1.7 and 2.6 times the measured."}, "notes": ["BoltzTraP2 interpolated the bands from 248 irreducible k-points. The sums over the Fermi surface are at 300 K, without spin–orbit coupling. The plasma frequency is Drude's, unscreened. All electrons are taken to have one mean free path λ, which isn't calculated. Correlations that make electrons heavier are left out.", "These are the figures of the magnetic order that is given, and can change much with that order.", "The remaining notes are on the crystal's structure and ground state.", "Without a U, r²SCAN can turn an insulating oxide or halide with moments into a metal.", "r²SCAN can give a metal moments that are too large, or that the real one lacks, and can choose the wrong order."], "caution": "The crystal's structure or ground state is in some doubt; see the notes after the results.", "structure": {"cell": {"a": 7.663, "b": 10.596, "c": 3.439}, "sites": [["Pb", "4e", 0.25, 0.25, 0], ["Cd", "2c", 0.5, 0, 0.5], ["Pt", "2d", 0, 0, 0.5], ["O", "4i", 0, 0.3519, 0], ["O", "8q", 0.1931, 0.1244, 0.5]], "relaxed_in": "r²SCAN", "starting_structure": "a calculated one, made by putting other elements into a structure from the Materials Project or the Crystallography Open Database and relaxing it with the learned potential PET-OMat"}, "values": {"plasma_frequency_eV": 1.67, "rms_fermi_velocity_1e5_m_per_s": 3.74, "resistivity_times_mean_free_path_1e-16_ohm_m2": 70.9, "lowest_plasma_frequency_eV": 1.13, "highest_plasma_frequency_eV": 2.3, "resistivity_times_mean_free_path_along_best_axis_1e-16_ohm_m2": 36.8, "resistivity_times_mean_free_path_along_worst_axis_1e-16_ohm_m2": 183, "spin_polarisation_of_current_percent": -40}, "ground_state": {"method": "r²SCAN", "program": "dft", "energy_above_hull_meV_per_atom": 62, "magnetic_order": "ferromagnetic", "kind_of_order_is_decided_in_this_method": false}, "notes_on_the_results": {"notes": ["The plasma frequency is 2.30 eV along c, 1.33 along a and 1.13 along b, with a root mean square of 1.67.", "The resistivity times λ is 36.8 × 10⁻¹⁶ Ω m² along c, 104 along a and 183 along b, with a harmonic mean of 70.9.", "The mean plasma frequency is 0.91 eV for the majority spin and 1.40 eV for the minority spin, which add in squares. In these sums the two spins have 0.03 and 0.07 states per eV and atom, with root-mean-square velocities of 3.77 and 3.73 × 10⁵ m/s. With one relaxation time, the current's spin polarisation is 40%, in favour of the minority spin.", "The remaining notes are on the crystal's structure and ground state.", "The magnetic order is undecided, since the lowest states are too close to rank with confidence.", "Spin–orbit coupling takes the ground state's density of states at the Fermi level from 0.12 to 0.14 per eV per atom."]}, "run_times": {"this_property": ["r²SCAN single point with band energies, 3 runs (10 atoms, 660 k-points, spin-polarised): from 21 s (bands at 320 k-points) to 38 s (bands at 100 k-points) on 16 vCPUs, summing to 93 s.", "BoltzTraP2, band interpolation and Boltzmann transport, 2 runs (10 atoms, 6 bands): 3 s (248 irreducible k-points) and 4 s (100 irreducible k-points) on 4 vCPUs (AMD EPYC).", "Together these used 25 vCPU-minutes."]}}